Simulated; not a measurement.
{"formula": "CaEuReH6", "space_group": "F-43m", "property": "refractive index and optical absorption", "method": {"name": "r²SCAN by independent particles, moved to HSE06's gap, without excitons, local fields, phonons or spin–orbit coupling", "program": "dft"}, "notes": ["Coordinates of k are in the reciprocal axes of the conventional cell.", "The remaining notes are on the crystal's structure and ground state.", "r²SCAN can make the volume of a compound of divalent Eu 5% too small.", "r²SCAN puts europium's filled 4f states too high, so the real gap may be much wider than r²SCAN's.", "r²SCAN can choose the wrong magnetic order, or give one to a crystal that really has none."], "caution": "Some of these results are doubtful; see the notes after them.", "values": {"refractive_index_at_589_nm": null, "onset_of_direct_absorption_at_1_per_μm_eV": null}, "structure": {"cell": {"a": 7.367}, "sites": [["Ca", "4a", 0, 0, 0], ["Eu", "4b", 0.5, 0.5, 0.5], ["Re", "4c", 0.25, 0.25, 0.25], ["H", "24g", 0.0097, 0.25, 0.25]], "relaxed_in": "r²SCAN", "starting_structure": "a calculated one, made by putting other elements into a structure from the Materials Project or the Crystallography Open Database and relaxing it with the learned potential PET-OMat"}, "ground_state": {"method": "r²SCAN", "program": "dft", "energy_above_hull_meV_per_atom": 2, "magnetic_order": "ferromagnetic", "kind_of_order_is_decided_in_this_method": false}, "notes_on_the_results": {"notes": ["The unshifted direct gap is under 0.15 eV. The dipoles grow as one over that gap, and a shift doesn't shrink them, so the absorption near the edge can be far too high. So none of the figures in these notes is given as a value.", "Optical spectrum by independent particles, in the DFT code with r²SCAN, without excitons, local fields, phonons or spin–orbit coupling. Every transition is moved up by 0.71 eV, which makes the least direct gap 0.82 eV, as in HSE06. The band gap in HSE06 is 0.79 eV, and without phonons nothing is absorbed between the two.", "The transition across r²SCAN's least direct gap, at a point near k = (0.67, 0.56, 0.21), is weak: its Kane energy 2|p|²/m is 0.01 eV, as a mean over polarisations. No transition at that point up to 3.0 eV higher has a mean Kane energy of 1 eV. But absorption is strong just above that gap, from transitions at other k-points, so this one doesn't describe the edge, which is given no Kane energy.", "Averaged over polarisations, absorption reaches 1 per μm (10⁴ cm⁻¹) at 0.82 eV, which is 0.03 eV above the band gap of 0.79 eV, and 10 per μm at 0.82 eV. At 589 nm (2.10 eV) it is 0.42 per μm.", "Up to 8 eV, the mean ε₂, smoothed by 0.1 eV, has peaks of 29 at 1.0 eV, 5.0 at 6.1 eV and 8.7 at 7.4 eV.", "With the ions held, the mean permittivity is 12.92 in the static limit, for a long-wave index of 3.59 and a birefringence of 0.522. At 589 nm the mean refractive index is 1.62, with a birefringence of 0.577. That photon's energy lies above the direct gap, so the index there is the real part of a complex one, and can change fast with the wavelength. The mean index rises by 0.9895 from 656 to 486 nm, for an Abbe number of 0.6, which doesn't count, since the crystal absorbs at or near those wavelengths.", "Sunlight (AM1.5G) offers 55.4 mA/cm² above the band gap of 0.79 eV, of which a film 500 nm thick on a mirror, with no reflection at its front, absorbs 41.8. With only the radiative loss of a perfect absorber with that gap, the film's efficiency would be 19.1%.", "The shift exceeds the gap that it corrects, so the strength of the absorption near the edge is uncertain. In a magnet one shift for all transitions is crude, and those within an ion's own shell, which colour many such crystals, are missing. Its magnetic order, with its orbitals, has less symmetry than the given structure, and so adds to any difference between polarisations. Domains, or warmth, would average that part out. If p, d or f levels of Re form a band edge, spin–orbit coupling mixes them, which can brighten a weak or forbidden transition, though not one that parity forbids. r²SCAN misplaces the f levels of Eu, so the transitions from or to them are unreliable.", "The order of its spins splits polarisations that the given structure makes alike, so the spread of the onsets is unsure, and the birefringence may owe something to that order.", "HSE06 can hold up moments and open a false gap in a compound of a 4d or 5d metal that is really a metal, as many ruthenates and molybdates are.", "The remaining notes are on the crystal's structure and ground state.", "A distortion to a lower symmetry strains the crystal by up to 0.6% and shifts atoms by up to 0.03 Å, which is averaged out in the structure that is given."], "on_the_method": {"known_error": "Our tests don't cover a spectrum that fails its checks."}}, "run_times": {"this_property": ["HSE06 single point with band energies, 3 runs (9 atoms, 4×4×4 k-mesh, spin-polarised): from 60 s (bands at 4 k-points) to 99 s (bands at 5 k-points) on 16 vCPUs (Intel Xeon), summing to 3.9 min.", "PBEsol+U single point (9 atoms, 3×3×3 k-mesh, spin-polarised): 5 s on 4 vCPUs (Intel Xeon).", "PBEsol+U search for the lowest filling of the orbitals (9 atoms, 3×3×3 k-mesh, spin-polarised, light settings): 9 s on 4 vCPUs (Intel Xeon).", "PBEsol+U single point (9 atoms, 3×3×3 k-mesh, spin-polarised): 5 s on 4 vCPUs (Intel Xeon).", "r²SCAN single point with independent-particle optics (9 atoms, 1,024 k-points, 73 bands, k·p interpolation between the k-points, spin-polarised): 69 s on 16 vCPUs (Intel Xeon).", "r²SCAN single point with independent-particle optics (9 atoms, 1,024 k-points, 1 k-point for the optics, 33 empty bands, spin-polarised): 50 s on 16 vCPUs (Intel Xeon).", "Together these used 96 vCPU-minutes."]}}